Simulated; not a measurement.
{"formula": "Sr3CaAg4", "space_group": "Pm", "property": "relaxed structure and formation energy", "method": {"name": "r²SCAN", "program": "dft", "known_error": "On alloys and other crystals with few anions or none in our tests, it missed measured formation enthalpies by 0.05 eV per atom and volumes by 1.5% on average. Its competing phases and elements may have used any of our builds. Put on one zero, their energies agreed within 0.13 meV per atom in nine of ten, but about one magnetic run in fifty ended in another state."}, "notes": ["A learned potential took the relaxation's first steps, and DFT finished it. No distortion of lower symmetry was looked for, except any that an order of spins or orbitals brings, so the crystal may be unstable against one.", "The hull is built from a list of measured and predicted phases of these elements, in the same method. Most of those were relaxed by a learned potential and then loosely by DFT, which in a few left the potential's cell as it was.", "In our tests the cohesive energies of 22 transition metals missed by 0.4 eV per atom on average, and a compound carries its elements' errors in proportion.", "The states at the Fermi level are averaged over about 0.1 eV.", "A label such as Sr1 counts that element's sites, in the structure's order.", "The formation energy is relative to fcc Sr (ferromagnetic in r²SCAN, unlike the real metal; the moments lower that metal by about 8 meV per Sr atom), fcc Ca and fcc Ag.", "Our list of phases has no other structure of this formula, so none was compared.", "The relaxed crystal is itself among the listed phases, one from the Materials Project."], "values": {"formation_energy_eV_per_atom": -0.288, "energy_above_hull_meV_per_atom": 6, "cohesive_energy_eV_per_atom": 2.66, "band_gap_eV": 0.0, "states_at_fermi_level_per_eV_per_atom": 0.53, "unenhanced_sommerfeld_coefficient_mJ_per_K2_per_mol_of_atoms": 1.26, "density_g_per_cm3": 5.02, "volume_Å3_per_atom": 30.36, "magnetic_order": "none", "dimensions_of_bonding": 3, "is_polar": true, "nearest_neighbours_Å": {"Ag–Ag": 2.86, "Ca–Ag": 3.21, "Sr–Ag": 3.24}, "neighbours": {"Sr1 and Sr8": "7 Ag at 3.24 to 3.37 Å, 5 Ca at 4.08 to 4.16 Å and 2 Sr at 4.12 to 4.13 Å", "Sr2": "7 Ag at 3.33 to 3.38 Å, 4 Sr (2 at 4.07 and 2 at 4.14 Å) and 2 Ca at 4.12 Å", "Sr3": "7 Ag at 3.26 to 3.37 Å, 4 Ca (2 at 4.06 and 2 at 4.12 Å) and 2 Sr at 4.13 Å", "Sr4, Sr5, Sr6, Sr7 and Sr9": "7 Ag at 3.30 to 3.46 Å and 6 Sr at 4.07 to 4.18 Å", "Ca1 and Ca2": "7 Ag at 3.21 to 3.39 Å, 2 Ca at 4.05 Å and 5 Sr at 4.08 to 4.16 Å", "Ca3": "7 Ag at 3.21 to 3.45 Å and 6 Sr (2 at 4.06 and 4 at 4.12 Å)", "Ag1 and Ag8": "2 Ag at 2.86 Å (111° apart) and 7 Sr at 3.32 to 3.43 Å", "Ag2, Ag3, Ag4, Ag9 and Ag10": "2 Ag at 2.86 to 2.89 Å (110 to 112° apart), 2 Ca at 3.24 to 3.45 Å and 5 Sr at 3.26 to 3.40 Å", "Ag5 and Ag7": "2 Ag at 2.93 Å, 4 Ca at 3.21 to 3.39 Å and 3 Sr at 3.24 to 3.29 Å", "Ag6, Ag11 and Ag12": "2 Ag at 2.86 Å (112° apart), 1 Ca at 3.21 to 3.23 Å and 6 Sr at 3.30 to 3.46 Å"}, "lowest_mixture_of_other_formulas": [{"formula": "SrAg", "space_group": "Pnma", "share_of_atoms": 0.75, "formation_energy_eV_per_atom": -0.29, "structure_is_from": "the Materials Project"}, {"formula": "CaAg", "space_group": "Pnma", "share_of_atoms": 0.25, "formation_energy_eV_per_atom": -0.308, "structure_is_by_analogy": true}], "energy_above_that_mixture_meV_per_atom": 6}, "structure": {"cell": {"a": 6.281, "b": 4.728, "c": 24.538, "beta": 90.18}, "sites": [["Sr", "1a", 0, 0, 0], ["Sr", "1a", -0.0013, 0, 0.6598], ["Sr", "1a", 0.233, 0, 0.4951], ["Sr", "1a", 0.4744, 0, 0.327], ["Sr", "1a", 0.7514, 0, 0.8318], ["Sr", "1b", 0.2545, 0.5, 0.8791], ["Sr", "1b", 0.4922, 0.5, 0.7079], ["Sr", "1b", 0.7283, 0.5, 0.2057], ["Sr", "1b", 0.9754, 0.5, 0.3739], ["Ca", "1a", 0.2249, 0, 0.1596], ["Ca", "1b", 0.5036, 0.5, 0.0462], ["Ca", "1b", 0.7278, 0.5, 0.5409], ["Ag", "1a", 0.2421, 0, 0.7813], ["Ag", "1a", 0.4974, 0, 0.6097], ["Ag", "1a", 0.5058, 0, 0.9545], ["Ag", "1a", 0.7261, 0, 0.4497], ["Ag", "1a", 0.7324, 0, 0.1127], ["Ag", "1a", 0.9867, 0, 0.2758], ["Ag", "1b", -0.0037, 0.5, 0.0931], ["Ag", "1b", 0.0017, 0.5, 0.7583], ["Ag", "1b", 0.2227, 0.5, 0.2513], ["Ag", "1b", 0.246, 0.5, 0.5881], ["Ag", "1b", 0.489, 0.5, 0.425], ["Ag", "1b", 0.7421, 0.5, 0.9299]], "relaxed_in": "r²SCAN", "before_relaxation": {"source": "a calculated one from the Materials Project", "space_group": "Pm", "cell": {"a": 6.296, "b": 4.917, "c": 24.122, "beta": 90.01}, "sites": [["Sr", "1a", 0, 0, 0], ["Sr", "1a", 0.0013, 0, 0.6618], ["Sr", "1a", 0.2351, 0, 0.4984], ["Sr", "1a", 0.4717, 0, 0.3299], ["Sr", "1a", 0.762, 0, 0.8314], ["Sr", "1b", 0.263, 0.5, 0.8793], ["Sr", "1b", 0.4955, 0.5, 0.7096], ["Sr", "1b", 0.7341, 0.5, 0.2086], ["Sr", "1b", 0.9718, 0.5, 0.3782], ["Ca", "1a", 0.2264, 0, 0.1626], ["Ca", "1b", 0.5076, 0.5, 0.046], ["Ca", "1b", 0.7254, 0.5, 0.5438], ["Ag", "1a", 0.254, 0, 0.7827], ["Ag", "1a", 0.5006, 0, 0.6132], ["Ag", "1a", 0.5066, 0, 0.9531], ["Ag", "1a", 0.7278, 0, 0.4527], ["Ag", "1a", 0.7329, 0, 0.1149], ["Ag", "1a", 0.9843, 0, 0.2801], ["Ag", "1b", 0.001, 0.5, 0.0936], ["Ag", "1b", 0.0057, 0.5, 0.7593], ["Ag", "1b", 0.2272, 0.5, 0.2555], ["Ag", "1b", 0.2423, 0.5, 0.5904], ["Ag", "1b", 0.4846, 0.5, 0.4278], ["Ag", "1b", 0.7495, 0.5, 0.9283]]}}, "notes_on_the_results": {"notes": ["The CaAg in the mixture lies 2 meV per atom below a measured form, which is in space group Cmcm (COD 1509163).", "No lower state came from starting with parallel spins."]}, "run_times": {"relaxation_and_ground_state": ["The learned potential PET-MAD, first guess at the structure, which DFT may not use (24 atoms): 12 s on 4 vCPUs (AMD EPYC).", "r²SCAN single point, 4 runs (24 atoms): from 26 s (40 k-points, light settings) to 4.4 min (40 k-points, spin-polarised, light settings) on 4 vCPUs, summing to 10 min.", "r²SCAN single point (24 atoms, 112 k-points): 62 s on 16 vCPUs (Intel Xeon).", "r²SCAN relaxation (24 atoms, 48 k-points, 4 steps): 90 s on 4 vCPUs (AMD EPYC 9R45).", "r²SCAN single point with band energies (24 atoms, 70 k-points, bands at 99 k-points): 7.0 min on 4 vCPUs (Intel Xeon 6975P-C).", "Together these used 92 vCPU-minutes."]}}